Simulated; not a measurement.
{"fragment": "SiN(C(CH3)(NCH3))(CH3)", "formula": "SiC4H9N2", "face": "NiSi₂(111)", "about": "Part of a network of reactions for the thermal atomic layer deposition of NiSi2 on itself. The slab was cut from the crystal at rev-vdW-DF2's lattice (a = 5.437 Å), and is 10.9 Å thick, with its lowest 50% of atoms held and Si outermost. In rev-vdW-DF2 it had the lowest surface energy of 18 endings of 9 low-index faces that aren't polar, each in its smallest cell, at chemical potentials midway between those of the film's equilibria with its two neighbouring solids. In rev-vdW-DF2's tests of this slab with Cl, CO and an adatom, a finer k-mesh than the energies' moved an energy of adsorption by up to 0.02 eV (2.5%), a wider cell (where the site was the same) by 0.009 eV (1.1%), and more held layers by 0.01 eV (1.2%), where the percentages are of those energies' mean size.", "method": "Plane-wave PAW DFT. rev-vdW-DF2 made the structures and vibrations, from starts that learned potentials proposed, and r²SCAN+rVV10, optB88-vdW and RPBE are single points on those structures. optB88-vdW is close kin to rev-vdW-DF2, so their agreement shows little, and RPBE has no dispersion, so it binds large fragments too weakly. A star marks what is adsorbed. Each fragment is alone in its cell on a clean face, where a film that grows is crowded and rough. Energies are electronic, with no zero-point energy unless they say so. The slab is Ni36Si72, with its lowest 54 atoms held, in a cell of 1.15 nm² by 30 Å, with a dipole correction. Its k-mesh is 2×2 shifted for structures and 3×3 shifted for energies, which are extrapolated from a Gaussian smearing of 0.2 eV. Each energy had a search for lower electronic states. rev-vdW-DF2's also tested for a magnet, and the other methods have spin only where it found one. Free molecules and solids were relaxed in rev-vdW-DF2 too, in cells and meshes of their own, and each method has one cutoff for them and the slab. Atoms count as bonded within 1.22 times the sum of their covalent radii plus 0.1 Å, and hollows of different stacking aren't told apart. Wavenumbers are with the slab held still, so by the reduced mass the stretch of a bond to one of its atoms is too low, by up to about half where that atom is much the lighter.", "search": "The learned potential PET-MAD relaxed 112 starts, which were made by docking it at random sites. It then tried 96 changes to the lowest. Another learned potential relaxed 144 more starts. DFT relaxed 3 of the proposed structures.", "known_errors": ["Against 9 binding energies of H, O and small molecules on Ru, Rh and Ir, derived from measurements, the mean absolute error was 0.33 eV (29% of the mean size) in rev-vdW-DF2, 0.49 (43%) in r²SCAN+rVV10, 0.33 (29%) in optB88-vdW and 0.29 (25%) in RPBE. In rev-vdW-DF2, all of them were too strong. RPBE's error is mostly that of NH₃ and two alkanes, which it binds too weakly or not at all. In rev-vdW-DF2, 7 differences between them of over 0.2 eV (0.61 on average) were 25% off, and 100% had the right sign. So rev-vdW-DF2 missed our pass mark (0.2 eV and 25%, with differences under 50% off and 85% right in sign). Trends between faces are barely tested. No measured case had a halogen, a precursor or a large ligand, or was on Mo or a compound.", "A random 75 early fragments were searched again, about three times as hard and from another seed. In rev-vdW-DF2 that found a state over 0.1 eV lower (3% of a mean formation energy) in 6 of them, by at most 0.8 eV. The larger ones among them had had about 50 to 65 starts on PET-MAD, where later ones have 112."], "first_starts_that_became_something_else_on_PET-MAD": {"Me-amd* + Si*": 7, "[CH3][N]1[Si]2[N]([CH3])[C]12[CH3]*": 6, "cyclo[C(CH3)(NCH3)N(CH3)Si]*": 2, "cyclo[C(CH3)N(CH3)SiN(CH3)]*": 1}, "formation_energy_eV": {"reaction": "4 CH4(g) + 2 NH3(g) + SiH4(g) → SiN(C(CH3)(NCH3))(CH3)* + 8.5 H2(g)", "rev-vdW-DF2": 3.23, "r²SCAN+rVV10": 3.72, "optB88-vdW": 3.2, "RPBE": 5.21, "range": "2.01 eV, 52% of their mean size (0.52 eV without RPBE)", "signs": "agree"}, "in_rev-vdW-DF2": {"bonded": "N to 1 Si; Si to 1 Ni and 2 Si", "bonds_to_the_slab_Å": {"N5–Si(s)": [1.89], "Si16–Ni(s)": [2.31], "Si16–Si(s)": [2.34, 2.36]}, "own_bonds_Å": {"C1–N5": 1.47, "N5–C6": 1.34, "C6–C7": 1.51, "C6–N11": 1.35, "N11–C12": 1.48, "N11–Si16": 1.82}, "bader_charge_e": -0.28, "bader_charges_e": {"C1": 0.31, "N5": -1.37, "C6": 1.02, "C7": 0.02, "N11": -1.41, "C12": 0.32, "Si16": 0.61}, "work_function_eV": {"clean": 4.74, "with_it": 3.07}, "d_band_centre_of_the_bonded_atoms_when_clean_eV": -2.67, "largest_move_of_a_slab_atom_Å": 0.15, "structure_Å": "C1 0.00 0.00 2.37; H2 0.71 0.71 2.81; H3 0.46 -0.41 1.47; H4 -0.16 -0.84 3.06; N5 -1.27 0.65 2.02; C6 -2.06 1.01 3.03; C7 -1.57 0.79 4.44; H8 -1.75 -0.25 4.76; H9 -0.50 0.98 4.52; H10 -2.08 1.45 5.15; N11 -3.28 1.55 2.86; C12 -4.16 1.72 4.03; H13 -5.16 1.97 3.66; H14 -4.23 0.79 4.62; H15 -3.83 2.55 4.68; Si16 -4.10 2.21 1.37; Si(s) -1.52 0.75 0.15; Ni(s) -3.34 1.80 -0.77; Si(s) -5.41 0.77 0.08; Si(s) -3.47 4.09 0.10"}, "run_times": ["a search for a fragment's poses with the learned potential PET-MAD (124 atoms): 1,283 s on 16 vCPUs (Intel Xeon).", "relaxations with a learned potential, and not DFT (124 atoms): 35 s on one shared H100.", "rev-vdW-DF2 relaxation of a slab, 4 runs (108 to 124 atoms): 33 to 341 s each on 16 vCPUs (AMD EPYC).", "rev-vdW-DF2 single point on a slab, with a search for lower electronic states, 3 runs (108 to 124 atoms): 26 to 1,325 s each on 16 vCPUs (AMD EPYC, Intel Xeon).", "r²SCAN+rVV10 single point on a slab, with a search for lower electronic states, 2 runs (108 to 124 atoms): 154 to 211 s each on 16 vCPUs (AMD EPYC).", "optB88-vdW single point on a slab, with a search for lower electronic states, 2 runs (108 to 124 atoms): 47 to 57 s each on 16 vCPUs (AMD EPYC).", "RPBE single point on a slab, with a search for lower electronic states, 2 runs (108 to 124 atoms): 34 to 69 s each on 16 vCPUs (AMD EPYC, Intel Xeon).", "rev-vdW-DF2 force constants of an adsorbate by finite differences in the DFT code, 3 runs (124 atoms): 519 to 814 s each on 16 vCPUs (AMD EPYC)."]}